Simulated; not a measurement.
{"title": "On α-PdCl₂(110), one Pd atom takes 1 PMe₃", "sort": "ligand addition", "process": "A model of a step in thermal atomic layer etching. Materials and reagents are varied systematically, so this pair needn't be a known or workable etch.", "surface": "α-PdCl₂(110). The reacting atom is one of the top Pd atoms, chosen for its low coordination. It starts with 4 Cl as neighbours, of which no Cl is terminal.", "notation": "Each energy is that of its equation's right side less the left, so it's negative where energy is released. What isn't in square brackets is a gas. PMe₃ is trimethylphosphine.", "series": [{"series": "On chlorides, heavier halides and chlorinated surfaces, a metal atom takes 1 PMe₃", "what_changes": "the surface", "here": "α-PdCl₂(110)"}, {"series": "On α-PdCl₂(110), one Pd atom takes 1 of a neutral base", "what_changes": "the ligand", "here": "PMe₃"}, {"series": "On α-PdCl₂(110), one Pd atom takes one PMe₃ after another", "what_changes": "their number", "here": 1}], "method": {"slab": "The slab was cut from the crystal, at r²SCAN+rVV10's lattice, as a stoichiometric and nonpolar one whose ending the learned potential PET-MAD chose. Both its sides were relaxed in r²SCAN+rVV10 before its lowest atoms were held. For this record DFT relaxed all but the 20 held atoms of the slab's 72 (Pd₂₄Cl₄₈), in a periodic cell of 13.30 by 13.30 Å at 61° (1.55 nm²) that is 30 Å high.", "dft": "Plane-wave PAW DFT in our DFT code, with a cutoff of 570 eV (around which the plane waves fade out), a 2×2 mesh of k-points shifted from Γ by 0.5 and 0.5 of a step, Gaussian smearing of 0.02 eV and a dipole correction. Each gas is one molecule in a box, at the same cutoff. Structures were converged on r²SCAN+rVV10's own forces, to 0.03 eV/Å unless a doubt says otherwise, by our optimiser, in which a learned potential only chooses the next point. Each energy is then a single point with a search for lower electronic states, magnetic ones included. The values in HSE06-D3(BJ), rev-vdW-DF2 and RPBE are such single points on r²SCAN+rVV10's structures, and not those methods' own minima or saddles. RPBE has no dispersion term, so can put a state that dispersion binds, as it does a large adsorbed molecule, far too high.", "search": "Each changed surface was searched with the potential PET-MAD-S 1.6, learned from r²SCAN without spin, with D3(BJ) added, in 144 to 624 relaxations from random starts, short hot dynamics, ligands placed anew and hops of anions. Only forms in which every ligand is whole and bonded to the reacting atom, and no other metal atom has moved by over 1.6 Å, were counted. Those counts include a deeper search, from new starts and with more moves of anions, for the surface without its Pd atom and 2 Cl. The vacancy was also searched without the limit on moves. Molecules' shapes and spins were searched with the learned potential OrbMol-v2. DFT relaxed the lowest one or few of each, and its own lowest is given. A lower form may exist.", "crystal": "The bulk crystal is PdCl₂ in the space group Pnnm, relaxed in r²SCAN+rVV10, with a 6×2×6 mesh of k-points."}, "known_errors": ["This sort of step hasn't been checked against measurements on surfaces.", "A search with twice the effort and another seed led DFT to a form of one of the changed surfaces over 0.1 eV lower in 11 of 46 repeated cases (by up to 1.33 eV). Those repeats were made without any deeper search. On halides, slabs with 1.5 to 2.1 times the atoms changed 12 cases' energies by 0.076 eV on average (2.1% of their mean size), and by at most 0.22. VASP, on the same structures and where it found the same total moments, changed 26 cases' energies by 0.035 eV on average (1.3% of their mean size), and by at most 0.18. A finer k-mesh changed 24 cases' energies by 0.007 eV on average (0.2% of their mean size), and by at most 0.08.", "With two or more ligands on the atom, one search alone can miss a far lower form. ", "Molecules and crystals passed our check of the changes between like cases, against measured or tabulated enthalpies, which include the vibrations that these energies lack. r²SCAN+rVV10's mean errors, with their shares of the enthalpies' mean size, were 0.17 eV (5%) for 19 sublimations of halides, 0.10 eV (9%) for 13 gaseous dimers and adducts, 0.31 eV (33%) for 9 gas reactions that each exchange two to four F for Cl (half of it from InF₃ alone) and 0.33 eV (35%) for 4 reactions that form gaseous acetylacetonates. In the first two groups its values mostly lie above the enthalpies. On r²SCAN+rVV10's structures the four shares were 4, 8, 50 and 52% in HSE06-D3(BJ); 11, 10, 39 and 46% in rev-vdW-DF2; 43, 42, 41 and 53% in RPBE; 4, 5, 35 and 24% in ωB97M-V.", "Energies are electronic ones, extrapolated to no smearing, with no zero-point, thermal or entropy terms and no spin–orbit coupling. They hold for this slab and coverage, and the slab's size wasn't varied for this case.", "These are differences between minima. No barrier was calculated, nor any decomposition of the ligands, and each gas is the one written molecule, though some would condense or form larger ones."], "values": [{"quantity": "energy to take up the last ligand", "definition": "[the starting surface] + PMe₃ → [the surface with 1 PMe₃ on its Pd atom]", "eV": {"r²SCAN+rVV10": -1.53, "HSE06-D3(BJ)": -1.46, "rev-vdW-DF2": -1.4, "RPBE": -0.79}, "agreement": "The 3 methods with dispersion agree on the sign, and span 0.13 eV, or 8% of r²SCAN+rVV10's value. RPBE, without dispersion, has the same sign as r²SCAN+rVV10."}, {"quantity": "energy for the atom to leave with its ligands", "definition": "[the surface with 1 PMe₃ on its Pd atom] → [the surface without its Pd atom and 2 Cl] + PdCl₂(PMe₃)", "eV": {"r²SCAN+rVV10": 3.47, "HSE06-D3(BJ)": 3.78, "rev-vdW-DF2": 2.94, "RPBE": 0.56}, "agreement": "The 3 methods with dispersion agree on the sign, and span 0.84 eV, or 24% of r²SCAN+rVV10's value. RPBE, without dispersion, has the same sign as r²SCAN+rVV10."}, {"quantity": "energy for the atom to leave as its plain halide", "definition": "[the starting surface] → [the surface without its Pd atom and 2 Cl] + PdCl₂", "eV": {"r²SCAN+rVV10": 5.25, "HSE06-D3(BJ)": 5.58, "rev-vdW-DF2": 4.62, "RPBE": 2.37}, "agreement": "The 3 methods with dispersion agree on the sign, and span 0.96 eV, or 18% of r²SCAN+rVV10's value. RPBE, without dispersion, has the same sign as r²SCAN+rVV10."}, {"quantity": "energy of the whole removal from this site", "definition": "[the starting surface] + PMe₃ → [the surface without its Pd atom and 2 Cl] + PdCl₂(PMe₃)", "eV": {"r²SCAN+rVV10": 1.94, "HSE06-D3(BJ)": 2.32, "rev-vdW-DF2": 1.54, "RPBE": -0.23}, "agreement": "The 3 methods with dispersion agree on the sign, and span 0.78 eV, or 40% of r²SCAN+rVV10's value. RPBE, without dispersion, has the opposite sign to r²SCAN+rVV10."}, {"quantity": "energy of the vacancy's healing", "definition": "[the surface without its Pd atom and 2 Cl] → [the surface without its Pd atom and 2 Cl, with its other metal atoms free to change sites]", "eV": {"r²SCAN+rVV10": -1.26, "HSE06-D3(BJ)": -1.17, "rev-vdW-DF2": -1.23, "RPBE": -1.37}, "agreement": "The 3 methods with dispersion agree on the sign, and span 0.09 eV, or 7% of r²SCAN+rVV10's value. RPBE, without dispersion, has the same sign as r²SCAN+rVV10."}, {"quantity": "energy of the whole removal from the bulk crystal", "definition": "[one Pd atom's share of the bulk crystal] + PMe₃ → PdCl₂(PMe₃)", "eV": {"r²SCAN+rVV10": -0.35, "HSE06-D3(BJ)": -0.23, "rev-vdW-DF2": -0.39, "RPBE": -1.12}, "agreement": "The 3 methods with dispersion agree on the sign, and span 0.16 eV, or 46% of r²SCAN+rVV10's value. RPBE, without dispersion, has the same sign as r²SCAN+rVV10."}], "notes": ["For PdCl₂, a form whose total moment is 2 μB smaller lies only 0.21 eV higher in r²SCAN+rVV10. The other methods didn't calculate it.", "The energies of leaving and removal are to the vacancy at the atom's own site. Adding the energy of healing gives them once its neighbours have moved."], "states": {"about": "All of these are r²SCAN+rVV10's, unless a key names another method. An atom's number is its place in the cell, and a bonded neighbour is any atom within about 1.3 times the sum of the covalent radii. Atoms' moments are Hirshfeld's. A slab's gap and edges are those of the whole thin slab at its k-points, surface states and underside included, so they aren't the material's own. Those points omit Γ, so they can overstate even the slab's gap, and serve only to compare states. Where a molecule has no bound empty level, its LUMO is a state of its box. The dipole is the whole cell's, and is positive where its positive end is on top. Numbers differ from state to state. Positions are those of the reacting atom, its ligands and their bonded neighbours, or of the atoms around a vacancy, with the vacuum along +z.", "each": [{"state": "the starting surface", "formula": "Pd₂₄Cl₄₈", "bonded_neighbours_Å": {"Pd15": "Cl58 2.31, Cl59 2.31, Cl60 2.31, Cl69 2.31"}, "bonds_that_tie_it_to_the_surface_Å": {"Pd15": [2.31, 2.31, 2.31, 2.31]}, "bader_charges_e": {"Pd15": 0.69}, "gap_eV": {"r²SCAN+rVV10": 1.17, "HSE06-D3(BJ)": 2.55}, "band_edges_from_the_vacuum_eV": {"r²SCAN+rVV10": {"highest_filled": -6.67, "lowest_empty": -5.5}, "HSE06-D3(BJ)": {"highest_filled": -7.51, "lowest_empty": -4.96}}, "dipole_e_Å": 0.0, "positions_Å": "Pd15 13.48 4.01 14.07; Cl58 12.97 1.76 14.23; Cl59 11.26 4.66 14.22; Cl60 13.98 6.27 14.00; Cl69 15.70 3.36 14.00"}, {"state": "the surface with 1 PMe₃ on its Pd atom", "formula": "Pd₂₄PC₃H₉Cl₄₈", "other_starts_relaxed_by_dft_lie_higher_by_eV": [0.0, 0.11, 0.15], "bonded_neighbours_Å": {"Pd15": "P73 2.22, Cl69 2.33, Cl59 2.34, Cl58 2.43"}, "bonds_that_tie_it_to_the_surface_Å": {"Pd15": [2.33, 2.34, 2.43]}, "ligands'_bonds_to_metal_atoms_Å": ["PMe₃: P73–Pd15 2.22"], "rise_from_its_starting_place_Å": 1.05, "bader_charges_e": {"Pd15": 0.47, "P73": 2.09, "sum over the ligands": 0.62}, "gap_eV": {"r²SCAN+rVV10": 1.02, "HSE06-D3(BJ)": 2.28}, "band_edges_from_the_vacuum_eV": {"r²SCAN+rVV10": {"highest_filled": -5.35, "lowest_empty": -4.33}, "HSE06-D3(BJ)": {"highest_filled": -6.07, "lowest_empty": -3.79}}, "dipole_e_Å": 1.04, "positions_Å": "Pd15 13.57 3.83 15.11; Cl58 12.93 1.76 14.02; Cl59 11.41 4.71 15.03; Cl69 15.75 3.19 14.59; P73 14.31 5.20 16.70; C74 14.54 4.11 18.14; C75 15.91 6.00 16.47; C76 13.21 6.51 17.29; H77 15.27 3.34 17.89; H78 14.90 4.68 19.00; H79 13.60 3.63 18.40; H80 15.82 6.76 15.69; H81 16.66 5.27 16.18; H82 16.20 6.47 17.41; H83 13.65 6.96 18.18; H84 13.09 7.26 16.51; H85 12.23 6.10 17.53"}, {"state": "PMe₃", "formula": "PC₃H₉", "bader_charges_e": {"P1": 1.6}}, {"state": "the surface without its Pd atom and 2 Cl", "formula": "Pd₂₃Cl₄₆", "other_starts_relaxed_by_dft_lie_higher_by_eV": [0.06, 0.14, 0.23, 0.41], "bonded_neighbours_Å": {"Cl57": "Pd16 2.24", "Cl66": "Pd21 2.24", "Pd16": "Cl57 2.24, Cl60 2.31, Cl59 2.38, Cl41 2.42", "Pd21": "Cl66 2.24, Cl65 2.31, Cl62 2.38, Cl40 2.42"}, "gap_eV": {"r²SCAN+rVV10": 0.56, "HSE06-D3(BJ)": 1.68}, "dipole_e_Å": -0.51, "positions_Å": "Pd16 12.09 7.14 13.87; Pd21 15.55 1.28 13.87; Cl57 14.22 6.67 14.40; Cl66 16.16 3.37 14.40"}, {"state": "PdCl₂(PMe₃)", "formula": "PdPC₃H₉Cl₂", "bonded_neighbours_Å": {"Pd1": "P4 2.14, Cl2 2.25, Cl3 2.27"}, "bader_charges_e": {"Pd1": 0.32, "Cl2": -0.54, "Cl3": -0.55, "P4": 2.23}, "homo_lumo_gap_eV": {"r²SCAN+rVV10": 2.07, "HSE06-D3(BJ)": 3.26}, "positions_Å": "Pd1 9.31 7.47 9.17; Cl2 10.97 8.34 10.43; Cl3 7.79 6.31 7.95; P4 8.29 9.30 8.73; C5 6.58 9.28 9.32; C6 9.03 10.78 9.46; C7 8.21 9.62 6.96; H8 6.58 9.13 10.40; H9 6.06 8.45 8.85; H10 6.10 10.23 9.08; H11 8.42 11.65 9.17; H12 9.06 10.69 10.54; H13 10.05 10.90 9.10; H14 9.22 9.69 6.56; H15 7.68 10.56 6.78; H16 7.69 8.80 6.47"}, {"state": "PdCl₂", "formula": "PdCl₂", "other_starts_relaxed_by_dft_lie_higher_by_eV": [0.21], "bonded_neighbours_Å": {"Pd1": "Cl2 2.18, Cl3 2.18"}, "bader_charges_e": {"Pd1": 0.68, "Cl3": -0.34}, "moments_muB": {"molecule": 2.0, "Pd1": 1.11, "Cl2": 0.44, "Cl3": 0.44}}, {"state": "the surface without its Pd atom and 2 Cl, with its other metal atoms free to change sites", "formula": "Pd₂₃Cl₄₆", "other_starts_relaxed_by_dft_lie_higher_by_eV": [0.2], "bonded_neighbours_Å": {"Pd7": "Cl54 2.34, Cl42 2.34, Cl66 2.35, Cl57 2.35", "Cl66": "Pd21 2.31, Pd7 2.35", "Cl57": "Pd16 2.31, Pd7 2.35", "Pd21": "Cl66 2.31, Cl40 2.32, Cl62 2.32, Cl65 2.35", "Pd16": "Cl57 2.31, Cl41 2.32, Cl59 2.32, Cl60 2.35"}, "gap_eV": {"r²SCAN+rVV10": 1.15, "HSE06-D3(BJ)": 2.52}, "dipole_e_Å": -0.06}]}, "run_times": ["r²SCAN+rVV10 relaxation in our DFT code, with the learned potential PET-MAD choosing the steps, 12 runs (69 to 85 atoms): 73 to 543 s each on 16 vCPUs (AMD EPYC, Intel Xeon).", "r²SCAN+rVV10 single point in our DFT code, with a search for lower electronic states, 12 runs (69 to 85 atoms): 281 to 922 s each on 16 vCPUs (AMD EPYC, AMD EPYC 9755, Intel Xeon).", "search for low forms with the learned potential PET-MAD and D3(BJ), 5 runs (69 to 85 atoms): 658 to 2,567 s each on 16 vCPUs (AMD EPYC, Intel Xeon).", "search for low forms with the learned potential PET-MAD and D3(BJ) (72 atoms): 935 s on 32 vCPUs (AMD EPYC).", "rev-vdW-DF2 single point in our DFT code, with a search for lower electronic states, 4 runs (69 to 85 atoms): 170 to 520 s each on 16 vCPUs (AMD EPYC, AMD EPYC 9755).", "RPBE single point in our DFT code, with a search for lower electronic states, 4 runs (69 to 85 atoms): 154 to 378 s each on 16 vCPUs (AMD EPYC, Intel Xeon).", "HSE06-D3(BJ) single point in our DFT code, with a search for lower electronic states, 2 runs (69 to 72 atoms): 30 to 31 s each on one H200.", "HSE06-D3(BJ) single point in our DFT code, with a search for lower electronic states, 2 runs (69 to 85 atoms): 43 to 82 s each on one H100.", "search for a molecule's low forms with the learned potential OrbMol-v2, 3 runs (3 to 16 atoms): 14 to 91 s each on 8 vCPUs (AMD EPYC, Intel Xeon).", "r²SCAN+rVV10 relaxation of a molecule in our DFT code, with the learned potential OrbMol-v2 choosing the steps, 4 runs (3 to 16 atoms): 16 to 96 s each on 16 vCPUs (AMD EPYC, Intel Xeon).", "r²SCAN+rVV10 single point of a molecule in our DFT code, with a search for lower electronic states, 4 runs (3 to 16 atoms): 38 to 174 s each on 8 vCPUs (AMD EPYC).", "rev-vdW-DF2 single point of a molecule in our DFT code, with a search for lower electronic states, 3 runs (3 to 16 atoms): 22 to 85 s each on 8 vCPUs (AMD EPYC).", "RPBE single point of a molecule in our DFT code, with a search for lower electronic states, 3 runs (3 to 16 atoms): 13 to 55 s each on 8 vCPUs (AMD EPYC).", "HSE06-D3(BJ) single point of a molecule in our DFT code, with a search for lower electronic states (13 atoms): 32 s on 8 vCPUs (AMD EPYC).", "ωB97M-V single point of a molecule in our DFT code, with a search for lower electronic states (13 atoms): 83 s on 8 vCPUs (AMD EPYC).", "HSE06-D3(BJ) single point of a molecule in our DFT code, with a search for lower electronic states (16 atoms): 11 s on one H100.", "ωB97M-V single point of a molecule in our DFT code, with a search for lower electronic states (16 atoms): 21 s on one H100.", "HSE06-D3(BJ) single point of a molecule in our DFT code, with a search for lower electronic states (3 atoms): 18 s on one H200.", "ωB97M-V single point of a molecule in our DFT code, with a search for lower electronic states (3 atoms): 37 s on one H200.", "r²SCAN+rVV10 single point of the bulk crystal in our DFT code, with a search for lower electronic states (6 atoms): 10 s on 16 vCPUs (AMD EPYC).", "rev-vdW-DF2 single point of the bulk crystal in our DFT code, with a search for lower electronic states (6 atoms): 7 s on 16 vCPUs (AMD EPYC).", "RPBE single point of the bulk crystal in our DFT code, with a search for lower electronic states (6 atoms): 5 s on 16 vCPUs (AMD EPYC).", "HSE06-D3(BJ) single point of the bulk crystal in our DFT code, with a search for lower electronic states (6 atoms): 12 s on one H200."]}